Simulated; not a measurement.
{"material": "Al(001) on TiSi₂(010) (C49 structure)", "family": "metal films on silicides and a germanide", "design": {"metal": "Al(001)", "substrate": "C49-TiSi2(010)"}, "interface": "Al(001) on TiSi₂(010) (C49 structure)", "metal_structure": "fcc", "model": "A clean film on a clean face, at 0 K. It is strained to a common cell with at least six of its atoms to a layer, and never to a smaller one or a multiple of that, even where the two lattices match, so it usually meets the face at many different sites. The work of adhesion is the work to part them, or twice the metal's surface energy if that is less. The contact angle follows from it by the Young–Dupré equation.", "method": "r²SCAN+rVV10 with PAW at 450 eV, in the DFT code. The learned potential PET-MAD searched for the face's reconstruction and the film's placing, and DFT relaxed the lowest that it found, with the ceramic's lower half held and the film's outer layers rigid. There is no dipole correction. Each material's crystal and surface energy, and an insulator's band edges, were calculated once beforehand, and aren't among this design's timed runs.", "check_against_measurements": {"summary": "No measurement of wetting was found for these crystals, so the values are unchecked. On insulating oxides and halides, the same method's changes were 0.73 J/m² off, against 0.84 for predicting none.", "properties": {}}, "caution": "Some of these results are doubtful; see the notes after them.", "work_of_adhesion_J_per_m2": 2.39, "work_to_part_J_per_m2": 2.58, "work_to_part_before_sides_relax_J_per_m2": 2.93, "work_to_part_by_PET_MAD_J_per_m2": 2.31, "given_back_as_sides_relax_J_per_m2": {"film": 0.22, "ceramic": 0.13}, "contact_angle_degrees": 0, "metal_surface_energy_J_per_m2": 1.2, "ceramic_surface_energy_mean_of_both_faces_J_per_m2": 2.02, "first_layer_above_highest_ceramic_atom_angstrom": 1.61, "first_layer_to_nearest_ceramic_atom": {"Al–Si": {"least_angstrom": 2.46, "mean_angstrom": 2.51, "film_atoms": 8, "film_atoms_near_the_least": 8, "near_means_within_angstrom": 0.35}, "Al–Ti": {"least_angstrom": 2.83, "mean_angstrom": 2.86, "film_atoms": 8, "film_atoms_near_the_least": 8, "near_means_within_angstrom": 0.35}}, "in_the_top_angstrom_of_a_cell_of_the_bare_face": "1 Si and 1 Ti", "area_angstrom2": 62.7, "film_principal_strains": [-0.0016, -0.0131], "angle_as_laid_between_film_shortest_in_plane_bond_and_face_shortest_repeat_degrees": 18.6, "k_mesh": [3, 3, 1], "crystals": ["TiSi₂ is indexed in Cmcm, with a = 3.521 Å, b = 13.469 Å, c = 3.562 Å, as DFT relaxed it. It started from the Materials Project's entry mp-1077503, which PET-MAD relaxed first."], "structure_relaxed_by_PET_MAD": {"cell_angstrom": [[-7.043, 3.562, 0.0], [-3.521, -7.125, 0.0], [0.0, 0.0, 30.936]], "elements": ["Si", "Si", "Si", "Si", "Si", "Ti", "Ti", "Ti", "Ti", "Ti", "Si", "Si", "Si", "Si", "Si", "Si", "Si", "Si", "Si", "Si", "Ti", "Ti", "Ti", "Ti", "Ti", "Si", "Si", "Si", "Si", "Si", "Si", "Si", "Si", "Si", "Si", "Ti", "Ti", "Ti", "Ti", "Ti", "Si", "Si", "Si", "Si", "Si", "Si", "Si", "Si", "Si", "Si", "Ti", "Ti", "Ti", "Ti", "Ti", "Si", "Si", "Si", "Si", "Si", "Al", "Al", "Al", "Al", "Al", "Al", "Al", "Al", "Al", "Al", "Al", "Al", "Al", "Al", "Al", "Al", "Al", "Al", "Al", "Al", "Al", "Al", "Al", "Al", "Al", "Al", "Al", "Al", "Al", "Al", "Al", "Al"], "positions_angstrom": [[-7.048, -2.677, 5.5], [-7.048, 0.886, 5.5], [-3.527, -2.677, 5.5], [-3.527, 0.886, 5.5], [-3.527, -6.239, 5.5], [-5.286, -0.895, 5.985], [-5.286, 2.667, 5.985], [-1.765, -0.895, 5.985], [-5.286, -4.457, 5.985], [-8.808, -0.895, 5.985], [-5.285, -2.674, 7.952], [-5.285, 0.888, 7.952], [-1.764, -2.674, 7.952], [-1.764, 0.888, 7.952], [-8.806, -2.674, 7.952], [-7.046, -0.893, 7.958], [-7.046, 2.67, 7.958], [-3.524, -0.893, 7.958], [-7.046, -4.455, 7.958], [-3.524, -4.455, 7.958], [-7.044, -2.673, 9.954], [-7.044, 0.89, 9.954], [-3.522, -2.673, 9.954], [-3.522, 0.89, 9.954], [-3.522, -6.235, 9.954], [-5.282, -0.891, 10.545], [-5.282, 2.672, 10.545], [-1.761, -0.891, 10.545], [-5.282, -4.453, 10.545], [-8.804, -0.891, 10.545], [-5.277, -2.672, 12.131], [-5.278, 0.89, 12.13], [-1.756, -2.673, 12.132], [-1.758, 0.891, 12.132], [-8.8, -2.673, 12.13], [-7.037, -0.893, 12.745], [-7.039, 2.671, 12.744], [-3.515, -0.891, 12.744], [-7.038, -4.451, 12.745], [-3.516, -4.454, 12.736], [-7.036, -2.669, 14.728], [-7.033, 0.891, 14.729], [-3.511, -2.673, 14.724], [-3.519, 0.895, 14.729], [-3.52, -6.228, 14.724], [-5.274, -0.885, 14.748], [-5.279, 2.671, 14.747], [-1.756, -0.887, 14.743], [-5.272, -4.445, 14.742], [-8.803, -0.893, 14.742], [-5.24, -2.666, 16.72], [-5.275, 0.891, 16.737], [-1.75, -2.703, 16.713], [-1.756, 0.922, 16.715], [-8.829, -2.678, 16.72], [-7.066, -0.942, 17.348], [-7.092, 2.703, 17.362], [-3.458, -0.918, 17.362], [-7.002, -4.402, 17.346], [-3.51, -4.453, 17.576], [-9.943, 1.034, 19.305], [-7.206, 0.97, 19.135], [-11.164, -2.814, 19.311], [-8.632, -1.518, 19.32], [-5.364, -1.075, 19.153], [-10.39, 4.375, 19.137], [-8.709, -4.271, 19.145], [-12.467, -0.271, 19.31], [-11.408, 1.77, 21.488], [-8.775, 2.664, 21.301], [-13.155, -1.776, 21.482], [-10.536, -0.884, 21.328], [-7.904, -0.012, 21.485], [-5.255, 0.9, 21.254], [-9.674, -3.535, 21.489], [-7.017, -2.678, 21.312], [-9.652, 0.896, 23.441], [-7.011, 1.787, 23.441], [-11.413, -2.666, 23.441], [-8.772, -1.776, 23.441], [-6.131, -0.885, 23.441], [-10.532, 3.568, 23.441], [-7.891, -4.447, 23.441], [-12.293, 0.006, 23.441], [-11.413, 1.787, 25.436], [-8.772, 2.678, 25.436], [-13.174, -1.776, 25.436], [-10.532, -0.885, 25.436], [-7.892, 0.006, 25.436], [-5.25, 0.896, 25.436], [-9.652, -3.557, 25.436], [-7.011, -2.666, 25.436]]}, "structure_relaxed_by_DFT": {"cell_angstrom": [[-7.043, 3.562, 0.0], [-3.521, -7.125, 0.0], [0.0, 0.0, 30.936]], "elements": ["Si", "Si", "Si", "Si", "Si", "Ti", "Ti", "Ti", "Ti", "Ti", "Si", "Si", "Si", "Si", "Si", "Si", "Si", "Si", "Si", "Si", "Ti", "Ti", "Ti", "Ti", "Ti", "Si", "Si", "Si", "Si", "Si", "Si", "Si", "Si", "Si", "Si", "Ti", "Ti", "Ti", "Ti", "Ti", "Si", "Si", "Si", "Si", "Si", "Si", "Si", "Si", "Si", "Si", "Ti", "Ti", "Ti", "Ti", "Ti", "Si", "Si", "Si", "Si", "Si", "Al", "Al", "Al", "Al", "Al", "Al", "Al", "Al", "Al", "Al", "Al", "Al", "Al", "Al", "Al", "Al", "Al", "Al", "Al", "Al", "Al", "Al", "Al", "Al", "Al", "Al", "Al", "Al", "Al", "Al", "Al", "Al"], "positions_angstrom": [[-7.048, -2.677, 5.5], [-7.048, 0.886, 5.5], [-3.527, -2.677, 5.5], [-3.527, 0.886, 5.5], [-3.527, -6.239, 5.5], [-5.286, -0.895, 5.985], [-5.286, 2.667, 5.985], [-1.765, -0.895, 5.985], [-5.286, -4.457, 5.985], [-8.808, -0.895, 5.985], [-5.285, -2.674, 7.952], [-5.285, 0.888, 7.952], [-1.764, -2.674, 7.952], [-1.764, 0.888, 7.952], [-8.806, -2.674, 7.952], [-7.046, -0.893, 7.958], [-7.046, 2.67, 7.958], [-3.524, -0.893, 7.958], [-7.046, -4.455, 7.958], [-3.524, -4.455, 7.958], [-7.044, -2.673, 9.954], [-7.044, 0.89, 9.954], [-3.522, -2.673, 9.954], [-3.522, 0.89, 9.954], [-3.522, -6.235, 9.954], [-5.282, -0.891, 10.545], [-5.282, 2.672, 10.545], [-1.761, -0.891, 10.545], [-5.282, -4.453, 10.545], [-8.804, -0.891, 10.545], [-5.283, -2.671, 12.137], [-5.281, 0.89, 12.136], [-1.758, -2.671, 12.137], [-1.761, 0.89, 12.137], [-8.801, -2.673, 12.137], [-7.041, -0.89, 12.715], [-7.04, 2.672, 12.715], [-3.521, -0.892, 12.715], [-7.041, -4.453, 12.715], [-3.52, -4.453, 12.705], [-7.039, -2.671, 14.727], [-7.036, 0.89, 14.728], [-3.511, -2.676, 14.726], [-3.52, 0.892, 14.729], [-3.524, -6.228, 14.727], [-5.276, -0.889, 14.736], [-5.28, 2.67, 14.736], [-1.757, -0.89, 14.732], [-5.273, -4.446, 14.732], [-8.805, -0.897, 14.732], [-5.248, -2.66, 16.691], [-5.276, 0.891, 16.707], [-1.745, -2.698, 16.687], [-1.765, 0.918, 16.688], [-8.827, -2.682, 16.692], [-7.069, -0.936, 17.332], [-7.087, 2.707, 17.343], [-3.465, -0.926, 17.345], [-7.002, -4.408, 17.331], [-3.513, -4.452, 17.576], [-9.94, 1.038, 19.262], [-7.189, 0.985, 19.096], [-11.162, -2.818, 19.261], [-8.629, -1.514, 19.271], [-5.378, -1.071, 19.113], [-10.396, 4.358, 19.098], [-8.692, -4.277, 19.108], [-12.477, -0.272, 19.266], [-11.413, 1.751, 21.43], [-8.783, 2.679, 21.304], [-13.162, -1.775, 21.425], [-10.546, -0.89, 21.284], [-7.933, 0.003, 21.426], [-5.265, 0.89, 21.222], [-9.667, -3.529, 21.43], [-7.02, -2.664, 21.314], [-9.662, 0.892, 23.318], [-7.021, 1.783, 23.318], [-11.423, -2.67, 23.318], [-8.782, -1.779, 23.318], [-6.141, -0.889, 23.318], [-10.542, 3.564, 23.318], [-7.901, -4.451, 23.318], [-12.303, 0.002, 23.318], [-11.423, 1.783, 25.312], [-8.782, 2.674, 25.312], [-13.184, -1.779, 25.312], [-10.542, -0.889, 25.312], [-7.901, 0.002, 25.312], [-5.26, 0.892, 25.312], [-9.662, -3.56, 25.312], [-7.021, -2.67, 25.312]]}, "work_of_adhesion_is_capped": "The calculated work to part is larger than the metal's own work of cohesion, so the work of adhesion is the latter. The work to part is the interface's, and a margin of under about 0.1 J/m² doesn't settle which would break first.", "notes_on_the_results": {"warnings": ["The first layer's atoms have moved sideways against one another by 0.6 Å in rms, so that layer has turned or rearranged under the rest of the film, and the results are for that structure. In PET-MAD this placing takes 2.31 J/m² to part, against a median of 2.31 for all 16.", "The ceramic's top, from which the height is taken, is at its highest Si, and 0.42 Å above the bare face's. Of the atoms in its outer 1 Å, 5 of 5 Si have risen by 0.17 to 0.42 Å. The rest have kept their heights within 0.1 Å."]}, "run_times": ["search of a film's placings with PET-MAD (92 atoms): 71 s on 16 vCPUs (AMD EPYC).", "r²SCAN+rVV10 relaxation of a slab, 5 runs (32 to 92 atoms): 18 to 177 s each on 16 vCPUs (AMD EPYC, Intel Xeon)."]}